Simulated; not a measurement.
{"formula": "AgNpBr5", "space_group": "C2/c", "property": "electric field gradients and quadrupole couplings", "method": {"name": "r²SCAN+U (U = 1 eV on Np)", "program": "dft", "known_error": "In our tests on 74 crystals, none a known magnet or with a U, 83 quadrupole couplings lay typically 10% from the measured ones, but small ones can be far off, and in four salts with nearly degenerate d orbitals Fe's Mössbauer splittings were mostly 1.6 to 3 times too large."}, "notes": ["The gradients are for atoms at rest. Vzz is the tensor's principal value of largest size. A coupling is the size of eQVzz/h, for the isotope's tabulated quadrupole moment Q (Stone, IAEA, INDC(NDS)-0833, 2021). A site's number counts its element's sites in the structure's order.", "Spin–orbit coupling is left out, which can move the gradients at and beside Np. In our tests it moved some heavy elements' by next to nothing, and Bi's in Bi₂Se₃ by over half.", "The gradients are those of the magnetic state, whose order, uneven filling of the orbitals or slight distortion can give a site a gradient or an asymmetry that the structure's symmetry forbids. Where it makes a site's atoms differ, the largest is given. An NQR line leaves out the hyperfine field of that order, which would split it.", "The remaining notes are on the crystal's structure and ground state.", "The ground state's moments on neptunium are the spins alone, without the orbital moments that spin–orbit coupling brings. The real moments on neptunium, and their order, may be quite different, or they may vanish.", "r²SCAN+U can choose the wrong magnetic order, or give one to a crystal that really has none."], "caution": "Some of these results are doubtful; see the notes after them.", "structure": {"cell": {"a": 10.741, "b": 9.784, "c": 10.943, "beta": 117.79}, "sites": [["Ag", "4e", 0, 0.1155, 0.25], ["Np", "4c", 0.25, 0.25, 0], ["Br", "4e", 0, 0.6883, 0.25], ["Br", "8f", 0.1116, 0.3135, 0.1476], ["Br", "8f", 0.1832, 0.0226, 0.4942]], "relaxed_in": "r²SCAN+U (U = 1 eV on Np)", "starting_structure": "a calculated one from the Alexandria database"}, "values": {"sites": {"Ag": {"Vzz_1e21_V_per_m2": -5.55, "asymmetry": 0.23}, "Np": {"Vzz_1e21_V_per_m2": null}, "Br1": {"Vzz_1e21_V_per_m2": 20.5, "asymmetry": 0.2, "Vzz_axis": "at 12° to its shortest bond (to Np)", "isotope": "79Br", "quadrupole_coupling_size_MHz": 153, "highest_NQR_line_MHz": 77.0}, "Br2": {"Vzz_1e21_V_per_m2": 14.5, "asymmetry": 0.55, "Vzz_axis": "at 23° to its shortest bond (to Np)", "isotope": "79Br", "quadrupole_coupling_size_MHz": 108, "highest_NQR_line_MHz": 56.9}, "Br3": {"Vzz_1e21_V_per_m2": -14.8, "asymmetry": 0.98, "isotope": "79Br", "quadrupole_coupling_size_MHz": 110, "highest_NQR_line_MHz": 63.4}}}, "ground_state": {"method": "r²SCAN+U", "program": "dft", "energy_above_hull_meV_per_atom": 29, "magnetic_order": "antiferromagnetic"}, "notes_on_the_results": {"notes": ["In 10²¹ V/m², Vzz comes out as +25.6 (asymmetry 0.25) at Np. That isn't given as a value, since the f shell may be partly filled, and this calculation can't be relied on for which of its orbitals are filled.", "By Löwdin's projections, Br1's p orbital along the axis of Vzz holds 1.63 electrons, and the two across it 1.83 each on average; Br2's p orbital along the axis of Vzz holds 1.68 electrons, and the two across it 1.82 each on average; Br3's p orbital along the axis of Vzz holds 1.86 electrons, and the two across it 1.73 each on average. These counts move charge from anions to cations, so they compare only between sites with like neighbours, and to about 0.03 electron. In our tests such counts followed large changes of a gradient, but not always those of about 10%.", "Where the asymmetry is near 1, Vzz's sign and axis say little.", "The remaining notes are on the crystal's structure and ground state.", "The electrons with a U may settle in several states, and this is the lowest that a search found in this cell."]}, "run_times": {"this_property": ["r²SCAN+U single point with electric field gradients (14 atoms, 98 k-points, spin-polarised): 79 s on 16 vCPUs (Intel Xeon).", "r²SCAN+U single point (14 atoms, 98 k-points, spin-polarised): 1.7 min on 16 vCPUs (Intel Xeon).", "Together these used 48 vCPU-minutes."]}}